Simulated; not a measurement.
{"formula": "As2Se3", "space_group": "P2_1/c", "property": "a dopant's or impurity's charge states, levels and formation energy", "of": {"defect": "Mn on As's site", "site": ["As", "4e", 0.3747, 0.1973, 0.7645]}, "series": ["Guests on As's site in As2Se3 (P2_1/c)", "Mn on As's site in different crystals"], "results": {"r²SCAN+rVV10": {"method": {"name": "r²SCAN+rVV10 supercell at one k-point, searched from several starting structures in PBEsol, corrected for its size, and set against HSE06's band edges", "program": "VASP 6.6.1 for the supercells and the alignment of the band edges, and our DFT code for the host's permittivities, gap in HSE06 and competing phases, with our own scripts for the search, the relaxations and the size correction", "known_error": "As it's run here, against 45 measured levels of 3d metals on a site (19 in Si or Ge), this method was 0.21 eV off on average, or 17% of the gap (101% at worst), and mostly too high, where guessing mid-gap is 24% off. Any that it didn't find in the gap (8) count as at its edge. That missed our pass mark, since it often mistook the change from one guest to another. As it's run here, 30 levels of 3d metals were 0.19 eV from measured ones on average, or 22% of their mean depth, and mostly too high. Any that it didn't find in the gap (1) count as at its edge. The tests of the method as it's run here weren't blind: the calculation, and our rules for which values count, were refined after results on those cases had been seen, though nothing was fitted to them. With earlier builds and no larger supercell, a blind test passed our mark on 28 levels of Ti to Cu, nearly all in tetrahedral semiconductors, whose depths were 0.18 eV from measured ones on average (21% of the mean depth), though both in gaps of over 3.5 eV were 0.8 eV too high. Formation energies were checked only for 8 interstitial 3d metals in Si, and were 0.43 eV (16%) from measured ones on average, and mostly too low.", "formation_energies": "They are VASP's, and aren't shifted to our DFT code's, since no repeat in that code gave one. Only one of the host's elements is set by our DFT code's formation energy of the host. VASP's PAW files here are lighter, and on 247 binary compounds such files' formation energies differed from our DFT code's by 2% on average, but by up to 0.6 eV an ion in oxides."}, "values": {"stable_charges": null, "transition_levels": null, "formation_energy_with_fermi_level_at_valence_band_top_eV": null, "formation_energy_with_fermi_level_in_mid_gap_eV": null}}, "HSE06": {"method": {"name": "HSE06 supercell at one k-point, with the atoms relaxed from where r²SCAN+rVV10 left them after a search in PBEsol, and corrected for its size", "program": "Our DFT code, after the semilocal runs in VASP 6.6.1, with our own scripts for the search, the relaxations and the size correction", "known_error": "As it's run here, against 45 measured levels of 3d metals on a site (19 in Si or Ge), this method was 0.18 eV off on average, or 16% of the gap (101% at worst), where guessing mid-gap is 24% off. Any that it didn't find in the gap (7) count as at its edge. That missed our pass mark, since it often mistook the change from one guest to another. As it's run here, 30 levels of 3d metals were 0.18 eV from measured ones on average, or 21% of their mean depth. Any that it didn't find in the gap (5) count as at its edge. The tests of the method as it's run here weren't blind: the calculation, and our rules for which values count, were refined after results on those cases had been seen, though nothing was fitted to them."}, "values": {"stable_charges": null, "transition_levels": null}}, "DD-RSH-CAM": {"method": {"name": "DD-RSH-CAM supercell at one k-point, with the atoms relaxed from where r²SCAN+rVV10 left them after a search in PBEsol, and corrected for its size", "program": "Our DFT code, after the semilocal runs in VASP 6.6.1, with our own scripts for the search, the relaxations and the size correction", "known_error": "As it's run here, against 42 measured levels of 3d metals on a site (19 in Si or Ge), this method was 0.23 eV off on average, or 19% of the gap (89% at worst), where guessing mid-gap is 24% off. Any that it didn't find in the gap (7) count as at its edge. That missed our pass mark, since it often mistook the change from one guest to another. It gave no value for 3 more. As it's run here, 27 levels of 3d metals were 0.44 eV from measured ones on average, or 51% of their mean depth. We count that as a miss. Any that it didn't find in the gap (7) count as at its edge. It gave no value for 3 more, which may be the harder ones. The tests of the method as it's run here weren't blind: the calculation, and our rules for which values count, were refined after results on those cases had been seen, though nothing was fitted to them."}, "values": {"stable_charges": null, "transition_levels": null}}}, "explaining_quantities": {"about": "These are for the first supercell, and the charges that came out stable, except those whose energy is only an estimate. Each functional relaxes from the last one's structure, and stops once it's predicted to gain under 8 meV more (16 in r²SCAN, after its first step), so distances may be a few hundredths of an Å off its own minimum, or still the last one's. One k-point can split bonds that should be equal, by as much as 6% for a soft centre in a narrow gap, and so a splitting of that size doesn't show a real distortion. A guest's move off its site may be false too. Orbitals are Kohn–Sham ones at the supercell's one k-point, which misses the band edges, and count from that functional's own valence-band top with no correction for the cell's charge, so they aren't transition levels. The nearest atoms needn't all be bonded.", "host_band_edges_on_r²SCAN+rVV10's_structure_with_the_mean_potentials_aligned": {"r²SCAN+rVV10": {"valence_band_top_eV": 0.0, "conduction_band_bottom_eV": 1.48}, "HSE06": {"valence_band_top_eV": -0.25, "conduction_band_bottom_eV": 1.75}}, "r²SCAN+rVV10": {"moments_and_shares": "within VASP's atomic spheres", "nearest_atoms_of_the_replaced_atom_Å": {"Se": [2.41, 2.42, 2.44]}, "by_charge": {"+1": {"is_settled": false, "nearest_atoms_Å": {"Se": [2.39, 2.4, 2.42, 2.55]}, "guest_off_its_site_Å": 0.42, "largest_move_of_a_host_atom_Å": 0.57, "the_cell's_moment_μB": 3, "moment_on_the_guest_μB": 3.63, "highest_filled_orbital": {"percent_on_the_guest": 2}, "lowest_empty_orbital": {"eV": 0.14, "percent_on_the_guest": 26}}, "0": {"is_settled": false, "nearest_atoms_Å": {"Se": [2.42, 2.43, 2.45, 2.58]}, "guest_off_its_site_Å": 0.35, "largest_move_of_a_host_atom_Å": 0.7, "the_cell's_moment_μB": 4, "moment_on_the_guest_μB": 3.91, "highest_filled_orbital": {"eV": 0.09, "percent_on_the_guest": 24}, "lowest_empty_orbital": {"eV": 0.57, "percent_on_the_guest": 33}}, "-1": {"is_settled": false, "nearest_atoms_Å": {"Se": [2.49, 2.5, 2.51, 2.67]}, "guest_off_its_site_Å": 0.34, "largest_move_of_a_host_atom_Å": 0.72, "the_cell's_moment_μB": 5, "moment_on_the_guest_μB": 4.29, "highest_filled_orbital": {"eV": 0.44, "percent_on_the_guest": 28}, "lowest_empty_orbital": {"eV": 1.59, "percent_on_the_guest": 1}}}}, "HSE06": {"moments_and_shares": "Hirshfeld's and Voronoi's, in our DFT code", "nearest_atoms_of_the_replaced_atom_Å": {"Se": [2.4, 2.41, 2.43]}, "by_charge": {"+1": {"is_settled": false, "nearest_atoms_Å": {"Se": [2.44, 2.46, 2.5, 2.57]}, "guest_off_its_site_Å": 0.45, "largest_move_of_a_host_atom_Å": 0.5, "the_cell's_moment_μB": 3, "moment_on_the_guest_μB": 4.11, "highest_filled_orbital": {"percent_on_the_guest": 1}, "lowest_empty_orbital": {"eV": 0.4, "percent_on_the_guest": 14}}, "0": {"is_settled": false, "nearest_atoms_Å": {"Se": [2.49, 2.49, 2.49, 2.63]}, "guest_off_its_site_Å": 0.38, "largest_move_of_a_host_atom_Å": 0.57, "the_cell's_moment_μB": 4, "moment_on_the_guest_μB": 4.34, "highest_filled_orbital": {"eV": -0.08, "percent_on_the_guest": 9}, "lowest_empty_orbital": {"eV": 0.73, "percent_on_the_guest": 14}}, "-1": {"is_settled": false, "nearest_atoms_Å": {"Se": [2.52, 2.52, 2.53, 2.69]}, "guest_off_its_site_Å": 0.34, "largest_move_of_a_host_atom_Å": 0.67, "the_cell's_moment_μB": 5, "moment_on_the_guest_μB": 4.56, "highest_filled_orbital": {"eV": 0.29, "percent_on_the_guest": 11}, "lowest_empty_orbital": {"eV": 2.17, "percent_on_the_guest": 0}}}}, "DD-RSH-CAM": {"moments_and_shares": "Hirshfeld's and Voronoi's, in our DFT code", "nearest_atoms_of_the_replaced_atom_Å": {"Se": [2.4, 2.41, 2.43]}, "by_charge": {"+1": {"is_settled": false, "nearest_atoms_Å": {"Se": [2.57, 2.57, 2.61, 2.67, 3.0]}, "guest_off_its_site_Å": 0.56, "largest_move_of_a_host_atom_Å": 0.42, "the_cell's_moment_μB": 3, "moment_on_the_guest_μB": 4.58, "highest_filled_orbital": {"eV": -0.17, "percent_on_the_guest": 1}, "lowest_empty_orbital": {"eV": 0.48, "percent_on_the_guest": 6}}, "0": {"is_settled": false, "nearest_atoms_Å": {"Se": [2.54, 2.57, 2.59]}, "guest_off_its_site_Å": 0.4, "largest_move_of_a_host_atom_Å": 0.51, "the_cell's_moment_μB": 4, "moment_on_the_guest_μB": 4.65, "highest_filled_orbital": {"eV": -0.11, "percent_on_the_guest": 2}, "lowest_empty_orbital": {"eV": 0.76, "percent_on_the_guest": 6}}, "-1": {"is_settled": false, "nearest_atoms_Å": {"Se": [2.55, 2.56, 2.57, 2.73]}, "guest_off_its_site_Å": 0.32, "largest_move_of_a_host_atom_Å": 0.63, "the_cell's_moment_μB": 5, "moment_on_the_guest_μB": 4.72, "highest_filled_orbital": {"percent_on_the_guest": 6}, "lowest_empty_orbital": {"eV": 2.29, "percent_on_the_guest": 0}}}}}, "structure": {"host": {"relaxed_in": "r²SCAN+rVV10", "relaxed_by": "our DFT code", "cell": {"a": 4.322, "b": 9.996, "c": 12.807, "beta": 109.2}, "sites": [["As", "4e", 0.108, 0.1757, 0.4892], ["As", "4e", 0.3747, 0.1973, 0.7645], ["Se", "4e", 0.1281, 0.6193, 0.5974], ["Se", "4e", 0.3178, 0.0911, 0.3468], ["Se", "4e", 0.4401, 0.702, 0.3782]], "starting_structure": "a measured one from the Crystallography Open Database"}, "defect_in_r²SCAN+rVV10": {"supercell_vectors_Å": [[0.0, 9.996, 0.0], [0.104, 0.0, 12.094], [12.967, 0.0, 0.006]], "the_16_nearest_atoms_from_the_guest_by_charge_Å": {"+1, not settled": [["Se", -0.29, 2.11, 1.09], ["Se", 1.58, 0.63, -1.69], ["Se", 1.64, -0.92, 1.52], ["Se", -1.93, -0.96, 1.37], ["Se", -2.49, 0.73, -1.75], ["As", -1.71, 1.05, 2.74], ["As", 0.26, -0.53, -3.39], ["As", 2.5, 1.04, 2.65], ["As", -3.88, -0.29, -0.04], ["Se", 2.12, -3.12, -1.37], ["Se", -2.2, -3.14, -1.42], ["Se", -0.31, -0.13, 4.34], ["Se", 0.0, 3.95, -2.04], ["Se", 0.12, -4.28, 1.33], ["Se", 4.07, 1.86, 0.98], ["Se", -0.39, 1.58, -4.34]], "0, not settled": [["Se", 1.64, -1.09, 1.4], ["Se", 1.52, 0.65, -1.78], ["Se", -0.53, 2.17, 1.01], ["Se", -2.0, -1.03, 1.26], ["Se", -2.64, 0.7, -1.88], ["As", -1.84, 1.0, 2.63], ["As", 0.18, -0.55, -3.4], ["As", 2.31, 0.93, 2.53], ["As", -3.95, -0.35, -0.13], ["Se", 1.92, -3.15, -1.48], ["Se", -2.43, -3.16, -1.51], ["Se", -0.41, -0.21, 4.24], ["Se", -0.08, -4.2, 1.24], ["Se", 3.92, 1.8, 0.9], ["Se", -0.23, 3.93, -2.12], ["As", 4.52, -0.3, -0.12]], "-1, not settled": [["Se", 1.4, 0.63, -1.96], ["Se", 1.62, -1.13, 1.53], ["Se", -0.46, 2.18, 1.15], ["Se", -2.18, -0.98, 1.18], ["As", -1.96, 1.02, 2.59], ["As", 2.22, 0.88, 2.58], ["As", 0.05, -0.55, -3.5], ["Se", -2.88, 0.7, -1.97], ["Se", 1.7, -3.16, -1.48], ["As", -4.14, -0.33, -0.18], ["Se", 3.76, 1.8, 0.88], ["Se", -0.62, -0.26, 4.21], ["As", 4.29, -0.31, -0.14], ["Se", -0.28, -4.17, 1.25], ["Se", -2.62, -3.16, -1.51], ["Se", -0.45, 3.92, -2.14]]}}}, "notes": {"on all the methods": ["Charges from +4 to −2 were calculated, in a supercell of 60 atoms whose images lie 10.0 Å apart. There, at one mean-value k-point, away from Γ, VASP relaxed 93 defect structures with PBEsol, and then, with r²SCAN+rVV10, the best at each charge that the defect held. A relaxation stops, often at its first step in the second functional, once it is predicted to gain under 4 meV more in the first or 8 meV in the second (16 after its first step), and that gain is counted. One that runs out of steps may have up to 50 meV left. The size correction (after Kumagai and Oba) uses a static permittivity of 7.4 to 14.9 by axis. Each of two sites of As had its own search through the charges. The numbers here are for the site As2, on which the defect costs least in r²SCAN+rVV10, to within 0.05 eV, at a charge of 0.", "The levels on the other site are only for information, and are from r²SCAN+rVV10's energies, counted from HSE06's valence-band top. On As1 it costs 0.14 eV more in mid-gap, and has (+1/0) at 0.30 eV; (0/−1) at 0.84 eV.", "Only the nearest neighbours are listed, so longer bonds may be left out.", "An element's sites are numbered in the order in which the structure lists them.", "Every value leaves out spin–orbit coupling, which in r²SCAN+rVV10 hardly changes the host's gap.", "The host was relaxed with its symmetry kept. On a coarser k-mesh that both codes took, VASP's gap with the supercell's PAW files differs from our DFT code's in HSE06 by −0.006 eV (−0.3%), and in DD-RSH-CAM by +0.011 eV (+0.5%).", "DD-RSH-CAM's share of exact exchange comes from the electronic permittivity in r²SCAN, and wasn't made self-consistent. Fitted to the screening in the random-phase approximation on r²SCAN's bands, its inverse range is 1.20 Å⁻¹.", "The search can miss a lower structure. In the quickest 59 settled defects of a random sample, twelve further random starting structures at each charge that they held lowered the least energy at some Fermi level by over 0.1 eV in 8, in r²SCAN's first supercell, and by up to 1.3 eV (26% of that gap). This record's search had no such random structures.", "These energies are the first supercell's alone, at one k-point. ", "To scale any error here, 0.1 eV is 5% of this crystal's gap in HSE06. The tests and other runs of ours that the methods' notes cite mostly used earlier builds of the programs."], "on r²SCAN+rVV10": ["At a charge of +2, HSE06's search found another spin lower, by up to 2.45 eV. That may not have been run or counted in r²SCAN, so its energy there may be too high, and a level wrong or missing.", "The band edges are HSE06's, by our DFT code, 2.0 eV apart, with the top placed by VASP. Aligned by the mean electrostatic potential, HSE06's valence-band top lies 0.25 eV below r²SCAN+rVV10's, and its conduction-band bottom 0.26 eV above r²SCAN+rVV10's, whose gap is 1.48 eV with the supercell's settings. Unless it is said below, a deep level stays put while those edges move, so its depth changes by that edge's shift.", "The defect's levels aren't settled, since at a charge of +4 a rearrangement reached the far half of the cell. Started from the same rearrangement, the perfect supercell gains nothing that matters in PBEsol, so the rearrangement is the defect's own, and reaches too far for this cell.", "The study goes on without counting those runs of the defect, so none of the numbers below is settled. That leaves no calculated state at a charge of +4, though one there may be stable. It may lie far lower, so any formation energy below may be far too high, and any charge beyond those that were calculated is a guess. As the Fermi level rises through the gap, the defect's charge goes from +1 to 0, then −1. (+1/0) lies 0.23 eV above the valence-band top and 1.76 eV below the conduction-band bottom. (0/−1) lies 0.85 eV above the valence-band top and 1.15 eV below the conduction-band bottom.", "At a charge of +1, with three unpaired electrons and 83% of the atoms' spin on one Mn, it has 4 Se at 2.39 to 2.55 Å, where As had 3 Se at 2.41 to 2.44 Å, and lies 0.4 Å off the site. At a charge of 0, with four unpaired electrons and 91% of the atoms' spin on one Mn, it has 4 Se at 2.42 to 2.58 Å, where As had 3 Se at 2.41 to 2.44 Å, and lies 0.4 Å off the site. At a charge of −1, with five unpaired electrons and 96% of the atoms' spin on one Mn, it has 4 Se at 2.49 to 2.67 Å, where As had 3 Se at 2.41 to 2.44 Å, and lies 0.3 Å off the site, and one Se atom has moved 0.7 Å towards the defect's site.", "Formation energy, not settled: 1.05 eV with the Fermi level in mid-gap (0.97 eV at the valence-band top and 0.05 eV at the conduction-band bottom), under the conditions of growth that favour the defect most, with chemical potentials, counted from the elements at 0 K, of −1.79 eV for Mn and −0.05 eV for As, in equilibrium with solid MnSe₂ (structure by analogy) and solid MnSe from the Materials Project.", "At a charge of 0 the defect can capture an electron from the conduction-band bottom, which frees 1.15 eV. Its luminescence isn't settled, since its levels aren't, so these numbers are only for information. The atoms then move, by 5.5 amu^½ Å in mass-weighted distance, and give 0.26 eV to phonons, so the emission peaks at 0.88 eV. Of that relaxation, 0.04 eV is the correction for the cell's size, mostly for the ions' polarisation beyond it. The motion and its forces are only those within the cell. By the forces that set off that motion, the phonons' mean energy is 21 meV, and so the Huang–Rhys factor is 13. That makes the band 0.18 eV wide at half its height in the cold, and 0.28 eV at 300 K. The two states' parabolas cross 0.74 eV up, which is the classical barrier to capture without light. Any error in HSE06's gap passes into these energies.", "At a charge of +4 and −2 at least one starting structure didn't settle, or moved atoms too far out for this cell, and is left out. Where Mn has a partly filled d or f shell, its levels are less sure, since r²SCAN misplaces such a shell.", "These further numbers aren't settled. A state at a charge of +4 isn't counted, since a rearrangement reached the far half of the cell. If it is counted, then by r²SCAN+rVV10's own states, at +4, +2, +1, 0, −1 and −2, the uncounted state at a charge of +4 misses being stable by 2.80 eV.", "The chemical potentials rest on energies at 0 K in r²SCAN+rVV10, by our DFT code, of the elements, the host and any competing phases, each relaxed within its symmetry and searched for lower magnetic states in small cells. Those phases were picked from lists of known and predicted crystals by earlier calculations and learned potentials' estimates, so one may have been missed. Unmeasured cells that seem to be only the host with a little of the guest weren't counted."], "on HSE06": ["The defect's levels aren't settled, since at a charge of +4 a rearrangement reached the far half of the cell. Started from the same rearrangement, the perfect supercell gains nothing that matters in PBEsol, so the rearrangement is the defect's own, and reaches too far for this cell. The study goes on without counting those runs of the defect, so none of the numbers below is settled. That leaves no calculated state at a charge of +4, though one there may be stable. It may lie far lower, so any formation energy below may be far too high, and any charge beyond those that were calculated is a guess.", "Our DFT code then relaxed the perfect cell and seven of the defect's structures in HSE06, on the same lattice but without dispersion forces. The perfect cell's atoms moved by up to 0.03 Å, which gained 0.11 eV, and the defect's structures were given the same moves beforehand. The valence-band top and the gap of 2.04 eV are HSE06's by our DFT code for the crystal's own cell, whose atoms were relaxed likewise, but on a k-mesh and with its symmetry kept. That widened the gap by 0.04 eV.", "At each structure's end our DFT code searched for a lower electronic state, with the net spin free. The atoms were held in that search, so it can miss a state that is lower only once they have moved. At a charge of +2 the state that counts is that search's, with two unpaired electrons, and lies 2.45 eV below the state with no net spin from which the search began, which is part of its gain on relaxing.", "As the Fermi level rises through the gap, the defect's charge goes from +1 to 0, then −1. (+1/0) lies 0.02 eV above the valence-band top and 2.02 eV below the conduction-band bottom. (0/−1) lies 0.63 eV above the valence-band top and 1.41 eV below the conduction-band bottom.", "Counting from the valence-band top, the study from r²SCAN+rVV10's energies, in HSE06's gap of 2.00 eV on r²SCAN's structure, has (+1/0) at 0.23 eV; (0/−1) at 0.85 eV.", "At a charge of +1, with three unpaired electrons and 77% of the atoms' spin on one Mn, it has 4 Se at 2.44 to 2.57 Å, where As had 3 Se at 2.40 to 2.43 Å, and lies 0.5 Å off the site. At a charge of 0, with four unpaired electrons and 85% of the atoms' spin on one Mn, it has 4 Se at 2.49 to 2.63 Å, where As had 3 Se at 2.40 to 2.43 Å, and lies 0.4 Å off the site. At a charge of −1, with five unpaired electrons and 91% of the atoms' spin on one Mn, it has 4 Se at 2.52 to 2.69 Å, where As had 3 Se at 2.40 to 2.43 Å, and lies 0.3 Å off the site.", "The defect's own relaxation in HSE06 gained 2.49 eV at +2, 0.05 eV at +1, 0.08 eV at 0, 0.02 eV at −1 and 0.05 eV at −2.", "At a charge of 0 the defect can capture an electron from the conduction-band bottom, which frees 1.41 eV. Its luminescence isn't settled, since its levels aren't, so these numbers are only for information. The atoms then move, by 5.0 amu^½ Å in mass-weighted distance, and give 0.19 eV to phonons, so the emission peaks at 1.22 eV. Of that relaxation, 0.04 eV is the correction for the cell's size, mostly for the ions' polarisation beyond it. The motion and its forces are only those within the cell. By the forces that set off that motion, the phonons' mean energy is 20 meV, and so the Huang–Rhys factor is 9.6. That makes the band 0.15 eV wide at half its height in the cold, and 0.24 eV at 300 K. The two states' parabolas cross 1.9 eV up, which is the classical barrier to capture without light. Any error in HSE06's gap passes into these energies.", "At a charge of +4 and −2 at least one starting structure didn't settle, or moved atoms too far out for this cell, and is left out. Where Mn has a partly filled d or f shell, its levels are less sure, since its starting structures and spins come from semilocal functionals, and a hybrid too can misplace such a shell.", "These further numbers aren't settled. A state at a charge of +4 isn't counted, since a rearrangement reached the far half of the cell before the hybrid's own relaxation. If it is counted, then by HSE06's own states, at +4, +2, +1, 0, −1 and −2, the uncounted state at a charge of +4 misses being stable by 0.37 eV."], "on DD-RSH-CAM": ["The defect's levels aren't settled, since at a charge of +4 a rearrangement reached the far half of the cell. Started from the same rearrangement, the perfect supercell gains nothing that matters in PBEsol, so the rearrangement is the defect's own, and reaches too far for this cell. The study goes on without counting those runs of the defect, so none of the numbers below is settled. That leaves no calculated state at a charge of +4, though one there may be stable. It may lie far lower, so any formation energy below may be far too high, and any charge beyond those that were calculated is a guess.", "Our DFT code then relaxed the perfect cell and seven of the defect's structures in DD-RSH-CAM, on the same lattice but without dispersion forces. The perfect cell's atoms moved by up to 0.03 Å, which gained 0.12 eV, and the defect's structures were given the same moves beforehand. The valence-band top and the gap of 2.16 eV are DD-RSH-CAM's by our DFT code for the crystal's own cell, whose atoms were relaxed likewise, but on a k-mesh and with its symmetry kept. That widened the gap by 0.04 eV. DD-RSH-CAM's share of exact exchange falls from 100% at short range to 11% at long range, which is the inverse of the crystal's electronic permittivity, and is half way between at 0.4 Å.", "At each structure's end our DFT code searched for a lower electronic state, with the net spin free. The atoms were held in that search, so it can miss a state that is lower only once they have moved. For the states that count it found none more than 0.03 eV lower.", "As the Fermi level rises through the gap, the defect's charge goes from +1 to 0, then −1. (+1/0) lies 0.02 eV above the valence-band top and 2.13 eV below the conduction-band bottom. (0/−1) lies 0.59 eV above the valence-band top and 1.57 eV below the conduction-band bottom.", "Counting from the valence-band top, the study from r²SCAN+rVV10's energies, in HSE06's gap of 2.0 eV, has (+1/0) at 0.23 eV; (0/−1) at 0.85 eV. That puts (+1/0) 1.76 eV and (0/−1) 1.15 eV below HSE06's conduction-band bottom.", "At a charge of +1, with three unpaired electrons and 73% of the atoms' spin on one Mn, it has 5 Se at 2.57 to 3.00 Å, where As had 3 Se at 2.40 to 2.43 Å, and lies 0.6 Å off the site. At a charge of 0, with four unpaired electrons and 83% of the atoms' spin on one Mn, it has 4 Se at 2.54 to 2.70 Å, where As had 3 Se at 2.40 to 2.43 Å, and lies 0.4 Å off the site. At a charge of −1, with five unpaired electrons and 94% of the atoms' spin on one Mn, it has 4 Se at 2.55 to 2.73 Å, where As had 3 Se at 2.40 to 2.43 Å, and lies 0.3 Å off the site.", "In DD-RSH-CAM some of the charge is in a band at a charge of +2, so that state is left out.", "The defect's own relaxation in DD-RSH-CAM gained 0.37 eV at +1, 0.30 eV at 0, 0.08 eV at −1 and 0.16 eV at −2.", "At a charge of 0 the defect can capture an electron from the conduction-band bottom, which frees 1.57 eV. Its luminescence isn't settled, since its levels aren't, so these numbers are only for information. The atoms then move, by 5.0 amu^½ Å in mass-weighted distance, and give 0.18 eV to phonons, so the emission peaks at 1.39 eV. Of that relaxation, 0.04 eV is the correction for the cell's size, mostly for the ions' polarisation beyond it. The motion and its forces are only those within the cell. By the forces that set off that motion, the phonons' mean energy is 20 meV, and so the Huang–Rhys factor is 9.1. That makes the band 0.14 eV wide at half its height in the cold, and 0.23 eV at 300 K. The two states' parabolas cross 2.7 eV up, which is the classical barrier to capture without light. Any error in DD-RSH-CAM's gap passes into these energies.", "At a charge of +4 and −2 at least one starting structure didn't settle, or moved atoms too far out for this cell, and is left out. Where Mn has a partly filled d or f shell, its levels are less sure, since its starting structures and spins come from semilocal functionals, and a hybrid too can misplace such a shell.", "These further numbers aren't settled. A state at a charge of +4 isn't counted, since a rearrangement reached the far half of the cell before the hybrid's own relaxation. A state at a charge of +2 isn't counted, since a carrier is held only weakly or loosely, and a distortion that wasn't calculated might trap it. If they are counted, then by DD-RSH-CAM's own states, at +4, +2, +1, 0, −1 and −2, (+4/0) lies 0.03 eV above the valence-band top, and the uncounted state at a charge of +2 misses being stable by 0.27 eV. The energy of so spread a hole depends on the cell. At its one k-point, the perfect crystal's highest filled level lies 0.17 eV below the valence-band top, and the hole gains up to 0.18 eV by exchange with itself."]}, "run_times": ["HSE06 single point, with a search for lower states, in our DFT code, 2 runs (60 atoms): 455 to 557 s each on 8 vCPUs (Intel Xeon).", "HSE06 relaxation, with a search for lower states, in our DFT code, 9 runs (60 atoms): 477 to 4,728 s each on 8 vCPUs (AMD EPYC, Intel Xeon).", "HSE06 band edges of the host in our DFT code, 2 runs (20 atoms): 55 to 74 s each on 16 vCPUs (AMD EPYC, Intel Xeon).", "HSE06 relaxation of the host's own cell in our DFT code (20 atoms): 133 s on 8 vCPUs (Intel Xeon).", "DD-RSH-CAM single point, with a search for lower states, in our DFT code, 2 runs (60 atoms): 698 to 740 s each on 8 vCPUs (AMD EPYC, Intel Xeon).", "DD-RSH-CAM relaxation, with a search for lower states, in our DFT code, 8 runs (60 atoms): 760 to 11,042 s each on 8 vCPUs (AMD EPYC, Intel Xeon).", "DD-RSH-CAM band edges of the host in our DFT code, 2 runs (20 atoms): 66 to 94 s each on 16 vCPUs (AMD EPYC, Intel Xeon).", "DD-RSH-CAM relaxation of the host's own cell in our DFT code (20 atoms): 84 s on 8 vCPUs (AMD EPYC)."]}